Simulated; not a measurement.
{"series": "Ions by the loss of Et from GaH₃₋ₙEtₙ, in the gas", "what_changes": "the number of H ligands that Et replaces, n", "about": "These values are gathered from the members' own records, and the series may have further members that aren't given here. A pair of members is compared in the methods that have both. The methods disagree on it if two put it in opposite orders, each by more than any stated margin, and it's otherwise too close to tell if one is within that margin. Signs are counted likewise. A percentage is null where the mean size is within the margin. Agreement between methods doesn't show that they're right.", "quantities": [{"quantity": "the threshold at 0 K of dissociative attachment, with the electron on what is lost, in eV", "methods_and_checks": ["A threshold is the least energy that an electron has to bring for the parts at rest, with no barrier or resonance calculated, and a negative one means that the step gives out energy. Single points in PySCF, in a triple-zeta basis with diffuse functions (quadruple zeta for CCSD(T)), on ωB97X-D3(BJ) structures, with a shared spin–orbit shift and, unless the value is vertical, zero-point energy. A member may never have been made. Each ion has the lowest form that any start reached. Other isomers weren't searched for, and may lie lower. Thresholds of attachment aren't checked against measurements."], "members": [{"member": "e⁻ + GaH2Et → GaH2 + C2H5⁻", "ωB97M-V": 3.24, "PBE0-D3(BJ)": 3.28, "r²SCAN-D4": 3.18, "B2GP-PLYP-D3(BJ)": 3.33, "CCSD(T)": 3.27}, {"member": "e⁻ + GaHEt2 → GaHEt + C2H5⁻", "ωB97M-V": 3.22, "PBE0-D3(BJ)": 3.25, "r²SCAN-D4": 3.16, "B2GP-PLYP-D3(BJ)": 3.29, "CCSD(T)": 3.27}, {"member": "e⁻ + GaEt3 → GaEt2 + C2H5⁻", "ωB97M-V": 3.24, "PBE0-D3(BJ)": 3.24, "r²SCAN-D4": 3.15, "B2GP-PLYP-D3(BJ)": 3.3, "CCSD(T)": 3.28}], "agreement": {"margin": 0.05, "all methods": {"on_each_member's_sign": {"agree": 3, "disagree": 0}, "on_each_pair's_order": {"agree": 0, "disagree": 0, "too_close_to_tell": 3}}, "PBE0-D3(BJ) against ωB97M-V": {"on_each_member's_sign": {"agree": 3, "disagree": 0}, "on_each_pair's_order": {"agree": 0, "disagree": 0, "too_close_to_tell": 3}, "mean_difference": 0.0233, "mean_absolute_difference_as_percent_of_the_mean_size": 0.7, "mean_absolute_difference_in_changes_between_members_as_percent_of_their_mean_size": null}, "r²SCAN-D4 against ωB97M-V": {"on_each_member's_sign": {"agree": 3, "disagree": 0}, "on_each_pair's_order": {"agree": 0, "disagree": 0, "too_close_to_tell": 3}, "mean_difference": -0.07, "mean_absolute_difference_as_percent_of_the_mean_size": 2.2, "mean_absolute_difference_in_changes_between_members_as_percent_of_their_mean_size": null}, "B2GP-PLYP-D3(BJ) against ωB97M-V": {"on_each_member's_sign": {"agree": 3, "disagree": 0}, "on_each_pair's_order": {"agree": 0, "disagree": 0, "too_close_to_tell": 3}, "mean_difference": 0.0733, "mean_absolute_difference_as_percent_of_the_mean_size": 2.3, "mean_absolute_difference_in_changes_between_members_as_percent_of_their_mean_size": null}, "CCSD(T) against ωB97M-V": {"on_each_member's_sign": {"agree": 3, "disagree": 0}, "on_each_pair's_order": {"agree": 0, "disagree": 0, "too_close_to_tell": 3}, "mean_difference": 0.04, "mean_absolute_difference_as_percent_of_the_mean_size": 1.2, "mean_absolute_difference_in_changes_between_members_as_percent_of_their_mean_size": null}}}, {"quantity": "the threshold at 0 K of dissociative ionisation, in eV", "methods_and_checks": ["A threshold is the least energy that an electron has to bring for the parts at rest, with no barrier or resonance calculated, and a negative one means that the step gives out energy. Single points in PySCF, in a triple-zeta basis with diffuse functions (quadruple zeta for CCSD(T)), on ωB97X-D3(BJ) structures, with a shared spin–orbit shift and, unless the value is vertical, zero-point energy. A member may never have been made. Each ion has the lowest form that any start reached. Other isomers weren't searched for, and may lie lower. The check that follows covers only the members that are marked as within it. On 16 measured thresholds of dissociative ionisation (of halomethanes, three hydrides and three carbonyls), ωB97M-V is off by a mean of 0.25 eV (2.1%), which passes the limit of 3% that was set beforehand, as do its trends."], "members": [{"member": "e⁻ + GaH2Et → GaH2⁺ + C2H5 + 2 e⁻", "ωB97M-V": 9.95, "PBE0-D3(BJ)": 9.93, "r²SCAN-D4": 9.9, "B2GP-PLYP-D3(BJ)": 9.94, "CCSD(T)": 10.05}, {"member": "e⁻ + GaHEt2 → GaHEt⁺ + C2H5 + 2 e⁻", "ωB97M-V": 9.27, "PBE0-D3(BJ)": 9.19, "r²SCAN-D4": 9.15, "B2GP-PLYP-D3(BJ)": 9.23, "CCSD(T)": 9.39}, {"member": "e⁻ + GaEt3 → GaEt2⁺ + C2H5 + 2 e⁻", "ωB97M-V": 8.75, "PBE0-D3(BJ)": 8.61, "r²SCAN-D4": 8.56, "B2GP-PLYP-D3(BJ)": 8.68, "CCSD(T)": 8.88}], "agreement": {"margin": 0.05, "all methods": {"on_each_member's_sign": {"agree": 3, "disagree": 0}, "on_each_pair's_order": {"agree": 3, "disagree": 0}}, "PBE0-D3(BJ) against ωB97M-V": {"on_each_member's_sign": {"agree": 3, "disagree": 0}, "on_each_pair's_order": {"agree": 3, "disagree": 0}, "mean_difference": -0.08, "mean_absolute_difference_as_percent_of_the_mean_size": 0.9, "mean_absolute_difference_in_changes_between_members_as_percent_of_their_mean_size": 10.0}, "r²SCAN-D4 against ωB97M-V": {"on_each_member's_sign": {"agree": 3, "disagree": 0}, "on_each_pair's_order": {"agree": 3, "disagree": 0}, "mean_difference": -0.12, "mean_absolute_difference_as_percent_of_the_mean_size": 1.3, "mean_absolute_difference_in_changes_between_members_as_percent_of_their_mean_size": 11.7}, "B2GP-PLYP-D3(BJ) against ωB97M-V": {"on_each_member's_sign": {"agree": 3, "disagree": 0}, "on_each_pair's_order": {"agree": 3, "disagree": 0}, "mean_difference": -0.04, "mean_absolute_difference_as_percent_of_the_mean_size": 0.4, "mean_absolute_difference_in_changes_between_members_as_percent_of_their_mean_size": 5.0}, "CCSD(T) against ωB97M-V": {"on_each_member's_sign": {"agree": 3, "disagree": 0}, "on_each_pair's_order": {"agree": 3, "disagree": 0}, "mean_difference": 0.117, "mean_absolute_difference_as_percent_of_the_mean_size": 1.3, "mean_absolute_difference_in_changes_between_members_as_percent_of_their_mean_size": 2.5}}}, {"quantity": "the threshold at 0 K of dissociative attachment, with the electron on what remains, in eV", "methods_and_checks": ["A threshold is the least energy that an electron has to bring for the parts at rest, with no barrier or resonance calculated, and a negative one means that the step gives out energy. Single points in PySCF, in a triple-zeta basis with diffuse functions (quadruple zeta for CCSD(T)), on ωB97X-D3(BJ) structures, with a shared spin–orbit shift and, unless the value is vertical, zero-point energy. A member may never have been made. Each ion has the lowest form that any start reached. Other isomers weren't searched for, and may lie lower. Thresholds of attachment aren't checked against measurements."], "members": [{"member": "e⁻ + GaH2Et → GaH2⁻ + C2H5", "ωB97M-V": 1.81, "PBE0-D3(BJ)": 1.77, "r²SCAN-D4": 1.64, "B2GP-PLYP-D3(BJ)": 1.91, "CCSD(T)": 1.86}, {"member": "e⁻ + GaHEt2 → GaHEt⁻ + C2H5", "ωB97M-V": 1.9, "PBE0-D3(BJ)": 1.87, "r²SCAN-D4": 1.73, "B2GP-PLYP-D3(BJ)": 1.95, "CCSD(T)": 1.93}, {"member": "e⁻ + GaEt3 → GaEt2⁻ + C2H5", "ωB97M-V": 1.94, "PBE0-D3(BJ)": 1.91, "r²SCAN-D4": 1.75, "B2GP-PLYP-D3(BJ)": 1.96, "CCSD(T)": 1.94}], "agreement": {"margin": 0.05, "all methods": {"on_each_member's_sign": {"agree": 3, "disagree": 0}, "on_each_pair's_order": {"agree": 0, "disagree": 0, "too_close_to_tell": 3}}, "PBE0-D3(BJ) against ωB97M-V": {"on_each_member's_sign": {"agree": 3, "disagree": 0}, "on_each_pair's_order": {"agree": 2, "disagree": 0, "too_close_to_tell": 1}, "mean_difference": -0.0333, "mean_absolute_difference_as_percent_of_the_mean_size": 1.8, "mean_absolute_difference_in_changes_between_members_as_percent_of_their_mean_size": 7.7}, "r²SCAN-D4 against ωB97M-V": {"on_each_member's_sign": {"agree": 3, "disagree": 0}, "on_each_pair's_order": {"agree": 2, "disagree": 0, "too_close_to_tell": 1}, "mean_difference": -0.177, "mean_absolute_difference_as_percent_of_the_mean_size": 9.4, "mean_absolute_difference_in_changes_between_members_as_percent_of_their_mean_size": 15.4}, "B2GP-PLYP-D3(BJ) against ωB97M-V": {"on_each_member's_sign": {"agree": 3, "disagree": 0}, "on_each_pair's_order": {"agree": 0, "disagree": 0, "too_close_to_tell": 3}, "mean_difference": 0.0567, "mean_absolute_difference_as_percent_of_the_mean_size": 3.0, "mean_absolute_difference_in_changes_between_members_as_percent_of_their_mean_size": 61.5}, "CCSD(T) against ωB97M-V": {"on_each_member's_sign": {"agree": 3, "disagree": 0}, "on_each_pair's_order": {"agree": 2, "disagree": 0, "too_close_to_tell": 1}, "mean_difference": 0.0267, "mean_absolute_difference_as_percent_of_the_mean_size": 1.4, "mean_absolute_difference_in_changes_between_members_as_percent_of_their_mean_size": 38.5}}}]}